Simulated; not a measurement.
{"formula": "ZrO2", "space_group": "P4_2/nmc", "property": "point defect", "of": {"defect": "W on Zr's site"}, "method": {"name": "HSE06 supercell at one k-point, with the atoms relaxed from where r²SCAN left them after a search in PBEsol, and corrected for its size, with r²SCAN's changes of energy in a larger supercell of 144 atoms", "program": "VASP 6.6.1, with our DFT code for the band gap and the permittivities, and pydefect 0.10.1 for the correction", "known_error": "Twelve levels of V to Ni in five semiconductors, none an oxide or halide, lay 0.2 eV too near the valence band on average and up to 0.75; those tests had no larger supercell, no relaxation in the hybrid and no 4d or 5d guest. This method failed a later check on impurities of many sorts, though it would have passed without the cases in Ge. It missed 11 of 52 measured levels, and we allowed at most a fifth. With each missed one put at a band edge, it was off by 17% of the gap on average, and a guess of mid-gap by 24%. That leaves out 54 more, which it hadn't settled or hadn't been run for. Of the 33 in hosts other than Ge it missed 2, and was off by 9%, against that guess's 24%."}, "notes": ["Charges from +2 to −4 were calculated, in a supercell of 60 atoms whose images lie 9.6 Å apart. There, at one mean-value k-point, away from Γ, VASP relaxed 31 defect structures with PBEsol, and then, with r²SCAN, the best at each charge that the defect held. A relaxation stops, often at its first step in the second functional, once it is predicted to gain under 4 meV more in the first or 8 meV in the second, and that gain is counted. One that runs out of steps may have up to 50 meV left. The size correction (after Kumagai and Oba) uses a static permittivity of 18 to 75 by axis.", "Each charge's spin was chosen at a k-point that splits degenerate levels, and in PBEsol unless another came close there, so a higher one may be the true one. Only the nearest neighbours are listed, so longer bonds may be left out.", "Spin–orbit coupling is left out, though it is strong in the 5d shell of W, so any level or spin that involves that shell is less sure.", "The remaining notes are on the crystal's structure and ground state.", "The gap in r²SCAN is typically 20 to 30% too narrow, by our tests."], "caution": "Some of these results are doubtful; see the notes after them.", "structure": {"origin_choice": 2, "cell": {"a": 3.601, "c": 5.228}, "sites": [["Zr", "2a", 0.75, 0.25, 0.75], ["O", "4d", 0.25, 0.25, 0.0532]], "relaxed_in": "r²SCAN", "starting_structure": "a calculated one from the Materials Project"}, "values": {"host_band_gap_eV": 5.72, "stable_charges": [2, 1, 0, -3, -4], "transition_levels": [{"charges": "+2/+1", "above_valence_band_eV": 3.3, "below_conduction_band_eV": 2.42}, {"charges": "+1/0", "above_valence_band_eV": 3.73, "below_conduction_band_eV": 1.99}, {"charges": "0/-3", "above_valence_band_eV": 5.17, "below_conduction_band_eV": 0.55}, {"charges": "-3/-4", "above_valence_band_eV": 5.21, "below_conduction_band_eV": 0.51}], "capture_of_a_carrier": {"charge_before": 1, "captures": "hole", "zero_phonon_line_eV": 3.3, "relaxation_energy_eV": 1.17, "mean_phonon_energy_meV": 77, "huang_rhys_factor": 15.2, "classical_barrier_to_nonradiative_capture_eV": 0.97, "emission_peak_if_radiative_eV": 2.13, "emission_width_at_300_K_eV": 0.74}}, "ground_state": {"method": "r²SCAN", "program": "our DFT code", "energy_above_hull_meV_per_atom": 27, "magnetic_order": "none"}, "notes_on_the_results": {"notes": ["VASP then relaxed the perfect cell and seven of the defect's structures in HSE06, on the same lattice. The perfect cell's atoms hardly moved. The valence-band top is the perfect cell's highest level, moved by r²SCAN's step from its k-point to the true top. The gap of 5.72 eV is HSE06's by our DFT code on r²SCAN's structure, plus the 0.01 eV by which relaxing widened it at the cell's k-point.", "With r²SCAN, VASP also relaxed the states that are stable or nearly so in a larger supercell, of 144 atoms whose images lie 12.7 Å apart, and corrected them likewise. That changed their energies by +0.19 eV at +2, +0.07 eV at +1, +0.01 eV at 0, +0.22 eV at −1, −0.01 eV at −2, +0.10 eV at −3 and +0.19 eV at −4. HSE06 wasn't run in that cell, and its energies at those charges are given the same changes. A still larger cell might move a level by up to as much again, either way.", "As the Fermi level rises through the gap, the defect's charge goes from +2 to +1, then 0, then −3, then −4. (+2/+1) lies 3.30 eV above the valence-band top and 2.42 eV below the conduction-band bottom. (+1/0) lies 3.73 eV above the valence-band top and 1.99 eV below the conduction-band bottom. (0/−3) lies 5.17 eV above the valence-band top and 0.55 eV below the conduction-band bottom. It takes more than one electron at once (negative U), and there the charge −1 lies 0.48 eV higher and −2 lies 0.20 eV higher. (−3/−4) lies 5.21 eV above the valence-band top and 0.51 eV below the conduction-band bottom.", "Counting from the valence-band top, the study from r²SCAN's energies, in HSE06's gap of 5.71 eV on r²SCAN's structure, has (+2/+1) at 3.43 eV; (+1/0) at 3.82 eV; (0/−4) at 5.20 eV.", "At a charge of +2, it has 6 O at 1.82 to 2.23 Å, where Zr had 8 O at 2.07 to 2.40 Å (of which 2 O are now 2.78 Å away). At a charge of +1, with one unpaired electron and 90% of the atoms' spin on one W, it has 6 O at 1.88 to 2.28 Å, where Zr had 8 O at 2.07 to 2.40 Å (of which 2 O are now 2.73 Å away). At a charge of 0, with two unpaired electrons and 92% of the atoms' spin on one W, it has 8 O at 2.03 to 2.40 Å, where Zr had 8 O at 2.07 to 2.40 Å. At a charge of −3, with one unpaired electron and 85% of the atoms' spin on one W, it has 5 O at 2.04 to 2.15 Å, where Zr had 8 O at 2.07 to 2.40 Å (of which 3 O are now 3.13 to 3.31 Å away), and lies 1.0 Å off the site. At a charge of −4, it has 5 O at 2.03 to 2.24 Å, where Zr had 8 O at 2.07 to 2.40 Å (of which 3 O are now 3.24 to 3.42 Å away), and lies 1.1 Å off the site.", "At a charge of −2 it can rearrange, but the best such structure that was found misses being stable by 0.20 eV where it comes nearest: it has 6 O at 2.00 to 2.42 Å, where Zr had 8 O at 2.07 to 2.40 Å (of which 2 O are now 2.95 to 3.03 Å away), and lies 0.6 Å off the site.", "The defect's own relaxation in HSE06 gained 0.02 eV at +2, 0.00 eV at +1, 0.01 eV at 0, 0.17 eV at −1, 0.03 eV at −2, 0.03 eV at −3 and 0.05 eV at −4.", "At a charge of +1 the defect can capture a hole from the valence-band top, which frees 3.30 eV. The atoms then move, by 2.3 amu^½ Å in mass-weighted distance, and give 1.17 eV to phonons, so the emission peaks at 2.13 eV. Of that relaxation, 0.49 eV is the correction for the cell's size, mostly for the ions' polarisation beyond it. The motion and its forces are only those within the cell. By the forces that set off that motion, the phonons' mean energy is 77 meV, and so the Huang–Rhys factor is 15. That makes the band 0.70 eV wide at half its height in the cold, and 0.74 eV at 300 K. The two states' parabolas cross 0.97 eV up, which is the classical barrier to capture without light. Any error in HSE06's gap passes into these energies. Stiff modes rule the phonons' mean energy, so the Huang–Rhys factor is a lower bound. This isn't the light of a transition within W's own d or f shells, which wasn't calculated. In our one test, HSE06 put the emission of C in GaN 0.6 eV too low.", "At a charge of −4 at least one starting structure didn't settle, or rearranged the whole cell, and is left out. Where W has a partly filled d or f shell, its levels are less sure, since its starting structures and spins come from semilocal functionals, and a hybrid too can misplace such a shell.", "HSE06 often makes so wide a gap too narrow, by a few tenths of an eV or, in the widest, by over 2 eV, so levels may lie further from one edge or both than is given, and one just inside the true gap may be missed.", "The functionals r²SCAN, HSE06 and DD-RSH-CAM agree that this defect can turn positive (a donor level) or negative (an acceptor level), but not on its charges: in r²SCAN it is stable at a charge of +2, +1, 0 and −4; in HSE06 and DD-RSH-CAM at +2, +1, 0, −3 and −4. A level counts here however deep it is, and needn't dope the crystal. Further charges may be stable in r²SCAN. Of the levels that can be compared, (+2/+1) differs most: r²SCAN, HSE06 and DD-RSH-CAM put it 60%, 58% and 55% of the way up their gaps, and differ by 5% of the gap. These results aren't independent: each hybrid starts from r²SCAN's structures and spins and tries no other charge, and r²SCAN takes HSE06's band edges.", "Across a series of dopants on Zr's site in this crystal, r²SCAN, HSE06 and DD-RSH-CAM mostly agree on the trend of the levels that all three give as values. Among 11 dopants, 37 pairs of those levels have the same charges and lie at least 5% of the gap apart in some functional, and all three put 35 of these pairs in the same order. That leaves out any level that one of them doesn't settle, on which they may agree less. On whether a dopant can turn positive, negative, both or neither anywhere in the gap, they agree for 9 of the 9 whose stable charges all three give.", "The remaining notes are on the crystal's structure and ground state.", "The crystal lies 27 meV per atom above another structure of this formula, a measured one (COD 2300296) in space group P2_1/c."]}, "run_times": {"this_property": ["Our DFT code, r²SCAN single point (6 atoms, 150 k-points): 6 s on 4 vCPUs (Intel Xeon).", "Our DFT code, HSE06 single point with band energies (6 atoms, 72 k-points, bands at 4 k-points): 11 s on 16 vCPUs (AMD EPYC).", "Our DFT code, r²SCAN single point with band energies (6 atoms, 256 k-points, bands at 4 k-points): 9 s on 4 vCPUs (Intel Xeon).", "Our DFT code, r²SCAN DFPT Γ-point phonons, permittivity and Born charges with their ground state (6 atoms, 150 k-points, further k-points of its own for the field's response): 19 s on 4 vCPUs (AMD EPYC).", "pydefect, finite-size charge corrections, 45 runs: 1 to 5 s each on 4 vCPUs, summing to 2.0 min.", "Its runs, timed or not, include those on the perfect crystal, and the semilocal search for the defect's structures."]}}